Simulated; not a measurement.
{"formula": "Sr2NiN2", "space_group": "I4/mmm", "property": "band gap", "method": {"name": "HSE06, without phonons or spin–orbit coupling", "program": "our DFT code", "known_error": "In our tests on 44 magnetic insulators of 3d metals, HSE06 missed the measured gap, mostly an edge of absorption, by 0.7 eV on average, and was usually too wide."}, "notes": ["Whether the gap is direct is judged in the zone of the magnetic cell, which is twice as large as the crystal's primitive cell and folds its bands.", "HSE06 can open a false gap in a magnetic chalcogenide, pnictide or intermetallic compound of V, Cr, Fe, Co or Ni that is really a metal, or make a real gap far too wide: in one of our tests three times the measured one.", "Excitations within a partly filled d shell can absorb light far below this gap.", "The remaining notes are on the crystal's structure and ground state.", "r²SCAN can choose the wrong magnetic order, or give one to a crystal that really has none."], "caution": "The crystal's structure or ground state is in some doubt; see the notes after the results.", "values": {"band_gap_eV": 2.55, "gap_type": "indirect", "least_direct_gap_eV": 2.79}, "structure": {"cell": {"a": 3.819, "c": 12.442}, "sites": [["Sr", "4e", 0, 0, 0.3515], ["Ni", "2a", 0, 0, 0], ["N", "4e", 0, 0, 0.14]], "relaxed_in": "r²SCAN", "starting_structure": "a calculated one from the Materials Project"}, "ground_state": {"method": "r²SCAN", "program": "our DFT code", "energy_above_hull_meV_per_atom": 0, "band_gap_eV": 1.21, "magnetic_order": "antiferromagnetic", "kind_of_order_is_decided_in_this_method": false}, "repeats": [{"of": "relaxation and ground state", "report": ["VASP relaxed Sr₂NiN₂ again in r²SCAN, from our DFT code's structure but with its own starting spins, with VASP's own PAW files and energies of the elements. Our DFT code's values are in brackets.", "It has space group I4/mmm, with a = 3.821 Å (3.819 Å), c = 12.442 Å (12.442 Å), and no atom shifted by more than 0.003 Å within the cell.", "Formation energy: −0.731 eV per atom (−0.727).", "Volume: 18.16 Å³ per atom (18.15).", "Gap in HSE06: 2.55 eV (2.55).", "Gap in r²SCAN: 1.22 eV (1.21).", "Net moment: 0.00 μB per formula unit (0.00).", "Largest site moment: 1.07 μB (1.06).", "Magnetism: undecided, since the states that were compared may fill their orbitals differently. The results here are for the one that ends lowest, which is antiferromagnetic, with no net moment. Spins are opposed in half of the Ni–Ni pairs at 3.82 Å and in all at 5.40 Å. The spins form alternating (101) layers, 3.7 Å apart. The moments within atomic spheres, whose radii are about 0.4 of each atom's shortest bond and so grow with it, are Ni ±1.07, N ±0.28 μB.", "This is the lowest state found from five collinear starts. On the structure relaxed from parallel spins, rougher runs with fewer k-points give the states these energies in meV per Ni, by the share of Ni–Ni pairs that are opposed: this order (half at 3.83 Å and half at 6.77 Å), −46; all at 3.83 Å and half at 6.77 Å, −39; none at 3.83 Å and all at 6.77 Å, −9.9; parallel, 0. With each relaxed and with the full k-points, this state lies 47 meV per Ni below parallel spins. The list leaves out the state without moments, which lies at +535.", "This order drops a symmetry axis through the Ni ions, whose partly filled d level can then take a filling of its orbitals that parallel spins may have missed. So its difference from parallel spins may not be a coupling of the spins and isn't counted as one, and the order is in doubt.", "This order strains the crystal by up to 0.4%, which is averaged out in the structure above.", "For the gap, VASP ran HSE06 on a coarse k-mesh. Its gap is corrected by the change in our DFT code's from that mesh to the ground state's, which is under 0.01 eV."], "run_times": {"this_calculation": ["The learned potential PET-OMat, finite-difference Hessian to precondition DFT's relaxation, 2 runs: 9 s (5 atoms) and 9 s (10 atoms) on 4 vCPUs (Intel Xeon).", "Our DFT code, HSE06 single point with band energies (10 atoms, 16 k-points, bands at 2 k-points, spin-polarised): 14 s on 16 vCPUs (AMD EPYC)."]}}], "notes_on_the_results": {"notes": ["The remaining notes are on the crystal's structure and ground state.", "The magnetic order is undecided, since the states that were compared may fill their orbitals differently.", "In its magnetic order, a distortion strains the crystal by up to 0.3%, which is averaged out in the structure that is given."]}, "run_times": {"this_property": ["Our DFT code, HSE06 single point with band energies (10 atoms, 36 k-points, bands at 4 k-points, spin-polarised): 20 s on 16 vCPUs (AMD EPYC)."]}}